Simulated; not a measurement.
{"formula": "Rh3Sb", "space_group": "Pm-3m", "property": "Bader charges", "method": {"name": "r²SCAN, with Bader's analysis of the density", "program": "our DFT code", "known_error": "In our tests on over 100 crystals, our DFT code's and VASP's mean charges of an element differed by 0.01 e in the median, and by about 0.3 e at most, in perchlorates, where our DFT code's match a calculation with all the electrons."}, "notes": ["A Bader charge is not an oxidation state: in a salt it's usually smaller, and in an alloy it also counts how the atoms share the space.", "Our own script averages the atoms' charges, and gives any maximum of the density on a bond between two like atoms of a non-metal or metalloid to those atoms.", "Electrons between the atoms, as in an electride, count as an atom's unless the density has a maximum there.", "The values leave out spin–orbit coupling."], "structure": {"cell": {"a": 3.926}, "sites": [["Rh", "3c", 0, 0.5, 0.5], ["Sb", "1a", 0, 0, 0]], "relaxed_in": "r²SCAN", "starting_structure": "a calculated one from the Materials Project"}, "values": {"mean_charges_e": {"Rh": -0.25, "Sb": 0.74}, "mean_basin_volumes_Å3": {"Rh": 15.1, "Sb": 15.3}}, "ground_state": {"method": "r²SCAN", "program": "our DFT code", "energy_above_hull_meV_per_atom": 9, "magnetic_order": "none"}, "run_times": {"this_property": ["Our DFT code, r²SCAN single point with Bader charges (4 atoms, 3,456 k-points): 10 s on 4 vCPUs (AMD EPYC)."]}}